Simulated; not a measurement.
{"formula": "RbVI3", "space_group": "P6_3cm", "property": "magnetocrystalline anisotropy and orbital moments", "method": {"name": "r²SCAN with spin–orbit coupling, in the projected form, by second variation, without the spins' canting", "program": "dft", "known_error": "On insulators with first-row d³ or high-spin d⁵ ions in our tests, it missed the measured anisotropy by up to 0.35 meV per magnetic atom. On eight of those in the DFT code, second variation missed by up to 0.13 meV, which was half of that crystal's measured value, and gave the wrong sign for one with a tiny anisotropy. r²SCAN has no unique form for spins that can tilt. On 60 random magnets with small cells, in the DFT code but with older PAW data and coarser k-meshes, the spin–orbit part in its multicollinear form, which we trust less, differed from the projected form's by a median of 21%, and had the other sign for 6."}, "notes": ["These values belong to the calculated collinear order, which may well not be the real one, and another order would have others.", "In the calculated order, spins are opposed in all of the V1–V1 pairs at 3.43 Å and in all of the V2–V2 pairs at 3.43 Å. An element's sites are numbered as they come in the structure. The real crystal's pattern can be another.", "The anisotropy is for 0 K, and includes the dipolar energy. We haven't tested the orbital moments against measurements.", "The remaining notes are on the crystal's structure and ground state.", "In our tests on five chlorides and bromides, the gap in r²SCAN with a U was up to 1.5 eV too narrow.", "r²SCAN+U+rVV10 can choose the wrong magnetic order, or give one to a crystal that really has none."], "caution": "Some of these results are doubtful; see the notes after them.", "structure": {"cell": {"a": 13.767, "c": 6.86}, "sites": [["Rb", "6c", 0.3374, 0, 0], ["V", "2a", 0, 0, 0.1623], ["V", "4b", "1/3", "2/3", 0.3033], ["I", "6c", 0.166, 0, 0.411], ["I", "12d", 0.1683, 0.4995, 0.5541]], "relaxed_in": "r²SCAN+U+rVV10 (U = 1 eV on V)", "starting_structure": "a measured one from the Crystallography Open Database"}, "values": {"anisotropy_constant_MJ_per_m3": -0.2, "anisotropy_energy_meV_per_magnetic_atom": -0.24, "easy_plane_at_right_angles_to": "c", "direction_is_clear_of_the_known_error": false, "orbital_moments_μB": {"spins along c": {"V1": 0.02, "V2": 0.02}, "spins along a": {"V1": 0.023, "V2": 0.023}}}, "ground_state": {"method": "r²SCAN+U+rVV10", "program": "dft", "energy_above_hull_meV_per_atom": 2, "magnetic_order": "antiferromagnetic"}, "notes_on_the_results": {"notes": ["Spin–orbit coupling is added to the collinear state by second variation. In r²SCAN the spin moments within atomic spheres are V1 ±2.63, V2 ±2.63 μB. This calculation leaves out the U, so its moments and gap differ from the ground state's. Without spin–orbit coupling, and on a rough k-mesh, the gap is about 2.2 eV.", "The spins come out lying in the plane at right angles to c. Along c they cost 0.237 meV per magnetic atom more, so K = −0.202 MJ/m³. In our tests on insulators semilocal functionals have missed by as much as this K, so which direction is easiest is in some doubt.", "In meV per magnetic atom, the energy along a less that along c is made of −0.207 from spin–orbit coupling in second variation and −0.030 from the dipolar fields between the atoms (without a sample's shape). Half the change in each element's spin–orbit energy is Rb +0.000, V −0.009, I −0.188. That splits what two elements cause together equally between them, and would add up to the first part if second order were exact.", "Orbital moments are means over a site's atoms, projected on orthogonalised (Löwdin) atomic orbitals, in second variation, and positive where parallel to the atom's spin.", "The dipolar part is summed over the spin density of the run without spin–orbit coupling. It leaves out each atom's field on itself, taking an atom to be all the points that lie nearest to it. With touching spheres as the atoms, it would be −0.031 meV per magnetic atom, in place of −0.030.", "In its projected form, r²SCAN sees the spin density only along the direction that is being tested, so a tilt of the spins away from that direction has no exchange field. Symmetry lets the spins cant when they lie along some of these directions. The projected form leaves out the energy of that canting, which can exceed the whole anisotropy, and reverse its sign. Second variation in the multicollinear form, which includes canting but can also give an ion a false anisotropy, above all one of spin ½, would make the whole energy along a less that along c −0.209 meV per magnetic atom, in place of −0.237.", "The finest k-mesh has 128 points, with a smearing of 0.05 eV. The directions are compared by their free energies at that smearing. The PAW data and the cutoff, of 429 eV, are the defaults of the DFT code.", "The remaining notes are on the crystal's structure and ground state.", "In its magnetic order, a distortion shifts atoms by up to 0.02 Å, which is averaged out in the structure that is given."]}, "run_times": {"this_property": ["r²SCAN single point (30 atoms, 16 k-points, spin-polarised): 19 s on 16 vCPUs (Intel Xeon).", "NumPy and SciPy, dipolar sum over the spin density: 15 s on 16 vCPUs (Intel Xeon).", "r²SCAN single point with force-theorem magnetic anisotropy, continued from the converged state, 3 runs (30 atoms, 16 k-points, spin-polarised): from 47 s to 3.7 min (128-point k-mesh for the non-self-consistent bands) on 16 vCPUs (Intel Xeon), summing to 6.8 min.", "Together these used 2.0 vCPU-hours."]}}